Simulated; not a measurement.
{"material": "amorphous P₂Si₂O₉ on Ge₇Sn", "family": "amorphous insulators on silicon, germanium and other cubic channels", "design": {"channel": "Ge7Sn", "host": "Si", "guest": "P", "share": 0.5, "nitrogen": 0}, "what": "one cell of amorphous P₂Si₂O₉", "formula": "O81P18Si18", "method": "Quenched from the melt with the learned potential PET-MAD, which also gave the vibrations, and relaxed with its cell in r²SCAN (our DFT code). The gap with vibrations is from one snapshot, so its difference from the gap at rest is noisy. A gap is at Γ. It passes over one filled level for every 20 anions, and up to as many empty ones that are spread over fewer than ten atoms. The optical permittivity is from r²SCAN in VASP.", "check_against_measurements": {"summary": "This method failed its check, against internal photoemission from one group on 12 channels and photoemission from seven groups on silicon. Between channels, a change in the insulator's conduction edge over the channel's valence edge was 0.68 eV off (root mean square), where 0.5 was allowed and predicting no change gives 0.70. A change of insulator was 0.69 eV off for electrons, against 0.64, and 0.87 for holes, against 0.92. Without silica, both were about twice as far off as predicting no change. Against internal photoemission, the conduction edges of insulators other than silica lay 0.5 eV too low on silicon, on average, and 0.5 eV too high on germanium. Barriers for holes were 0.7 eV too high on average, and Al₂O₃'s and HfO₂'s on silicon 0.9 to 2.3 eV too high. Nine of the alloy channels weren't compared, SiGe among them. The channel's gap, which the barrier for electrons subtracts, is unchecked, as are the density, the permittivity and the bonds.", "properties": {}}, "caveats": ["By our own rule, a cell is partly crystallised if its cations' strongest Bragg peak is over half a perfect crystal's. Glassy ones have 0.15 to 0.4 of it, and some lie between.", "The hybrid's gaps of these glasses can miss those of real films by about 2 eV either way. Silica's is 9.9 eV against a measured 8.9 (Afanas'ev and Stesmans, 2000)."], "quench_ps": 13.8, "partly_crystallised": false, "density_g_cm3": 1.865, "optical_permittivity_zz": 1.922, "gap_ev": {"r2scan": 5.113, "hse06": 6.215, "dielectric_dependent_pbe0": 9.853, "dielectric_dependent_pbe0_with_vibrations": 9.462}, "cations": {"P": {"anions_around": 4.0, "median_bond_angstrom": 1.573}, "Si": {"anions_around": 4.0, "median_bond_angstrom": 1.618}}, "largest_force_left_ev_angstrom": 0.033, "structure_from_learned_potential": {"lattice_angstrom": [[12.809, 0.0, 0.0], [0.0, 12.809, 0.0], [0.0, 0.0, 12.809]], "sites_fractional": [["O", 0.8662, 0.0434, 0.7198], ["O", 0.4318, 0.5879, 0.5899], ["O", 0.5858, 0.8564, 0.6504], ["O", 0.5502, 0.3045, 0.4076], ["Si", 0.8214, 0.8674, 0.9722], ["Si", 0.3908, 0.0811, 0.8362], ["P", 0.7804, 0.7408, 0.325], ["Si", 0.42, 0.6772, 0.3384], ["O", 0.9497, 0.5749, 0.2343], ["O", 0.6508, 0.7175, 0.7837], ["O", 0.8833, 0.9125, 0.8699], ["Si", 0.2027, 0.0242, 0.9261], ["O", 0.5267, 0.8913, 0.266], ["O", 0.8755, 0.76, 0.0101], ["P", 0.8113, 0.259, 0.9615], ["Si", 0.6899, 0.2085, 0.1447], ["P", 0.2434, 0.7844, 0.6061], ["O", 0.2172, 0.4609, 0.7809], ["O", 0.7175, 0.718, 0.5814], ["P", 0.5806, 0.952, 0.5756], ["O", 0.1413, 0.4019, 0.3919], ["P", 0.7891, 0.6341, 0.5256], ["O", 0.0976, 0.0722, 0.9735], ["P", 0.4157, 0.362, 0.9183], ["O", 0.2013, 0.1419, 0.401], ["O", 0.4556, 0.2968, 0.0146], ["P", 0.2459, 0.4075, 0.4327], ["O", 0.7287, 0.6401, 0.9622], ["O", 0.3319, 0.4658, 0.1459], ["O", 0.4271, 0.1443, 0.7273], ["O", 0.3337, 0.6402, 0.4237], ["O", 0.8915, 0.785, 0.3603], ["O", 0.7489, 0.2889, 0.0661], ["P", 0.0469, 0.897, 0.6111], ["O", 0.3476, 0.7862, 0.9095], ["O", 0.2915, 0.3411, 0.9241], ["O", 0.3935, 0.9582, 0.8074], ["O", 0.4634, 0.0007, 0.6021], ["O", 0.6529, 0.457, 0.3331], ["Si", 0.2945, 0.048, 0.1333], ["Si", 0.6529, 0.7277, 0.9105], ["Si", 0.4747, 0.1736, 0.0379], ["O", 0.1013, 0.3784, 0.9217], ["O", 0.0966, 0.9981, 0.6046], ["O", 0.5515, 0.9083, 0.4679], ["O", 0.0658, 0.249, 0.0763], ["O", 0.2922, 0.8448, 0.5235], ["O", 0.2273, 0.5164, 0.974], ["Si", 0.401, 0.4614, 0.25], ["O", 0.661, 0.0306, 0.5867], ["Si", 0.023, 0.3529, 0.02], ["P", 0.5983, 0.3631, 0.3039], ["O", 0.3374, 0.9641, 0.2166], ["O", 0.7016, 0.8419, 0.9395], ["O", 0.2713, 0.1122, 0.8622], ["O", 0.0186, 0.444, 0.1042], ["O", 0.973, 0.8736, 0.7069], ["O", 0.0716, 0.6337, 0.0846], ["Si", 0.4248, 0.7482, 0.0009], ["P", 0.9889, 0.5651, 0.1265], ["O", 0.4642, 0.3376, 0.8192], ["Si", 0.4159, 0.8654, 0.2085], ["O", 0.3704, 0.6483, 0.0555], ["Si", 0.8587, 0.0712, 0.0924], ["O", 0.5782, 0.107, 0.3801], ["O", 0.366, 0.7649, 0.2664], ["O", 0.896, 0.6371, 0.8554], ["O", 0.7054, 0.8309, 0.3654], ["Si", 0.307, 0.8649, 0.8226], ["O", 0.1964, 0.9211, 0.8525], ["O", 0.1826, 0.1001, 0.1607], ["O", 0.7654, 0.7167, 0.2159], ["Si", 0.3363, 0.5305, 0.0369], ["P", 0.8725, 0.9353, 0.7507], ["O", 0.3838, 0.1361, 0.1164], ["O", 0.7822, 0.5294, 0.5652], ["P", 0.3322, 0.5944, 0.537], ["O", 0.2442, 0.6611, 0.5931], ["O", 0.8553, 0.1456, 0.9881], ["O", 0.9098, 0.331, 0.9658], ["O", 0.7716, 0.1169, 0.1727], ["O", 0.4493, 0.5739, 0.273], ["Si", 0.6873, 0.7839, 0.6854], ["P", 0.206, 0.4291, 0.8888], ["O", 0.9755, 0.0758, 0.1397], ["P", 0.2883, 0.1869, 0.4552], ["P", 0.9707, 0.7548, 0.4512], ["P", 0.4306, 0.1151, 0.6135], ["O", 0.2935, 0.7985, 0.7165], ["O", 0.5863, 0.1596, 0.0928], ["O", 0.6591, 0.2738, 0.2495], ["O", 0.3369, 0.4191, 0.3514], ["P", 0.5158, 0.1895, 0.4247], ["O", 0.8855, 0.5688, 0.0466], ["O", 0.2776, 0.9881, 0.0226], ["Si", 0.579, 0.8378, 0.3669], ["O", 0.7827, 0.8609, 0.7124], ["O", 0.1225, 0.7993, 0.6267], ["O", 0.5268, 0.7245, 0.386], ["O", 0.5042, 0.1896, 0.5523], ["O", 0.4394, 0.8383, 0.0877], ["P", 0.8538, 0.6476, 0.9606], ["O", 0.396, 0.1817, 0.3909], ["O", 0.0706, 0.7124, 0.4212], ["O", 0.829, 0.9536, 0.0621], ["O", 0.426, 0.4765, 0.9613], ["O", 0.2703, 0.4874, 0.5226], ["O", 0.321, 0.127, 0.5631], ["O", 0.7481, 0.2645, 0.8681], ["Si", 0.0801, 0.1257, 0.0897], ["O", 0.2841, 0.3026, 0.4949], ["O", 0.9031, 0.6857, 0.5297], ["O", 0.7595, 0.6481, 0.4052], ["O", 0.9777, 0.8642, 0.5125], ["O", 0.4963, 0.3765, 0.2357], ["O", 0.5364, 0.7161, 0.9538], ["O", 0.4702, 0.1105, 0.9278]]}, "structure_after_r2scan": {"lattice_angstrom": [[12.387, 0.448, -0.322], [0.448, 13.087, 0.019], [-0.322, 0.019, 12.984]], "sites_fractional": [["O", 0.8497, 0.0303, 0.7269], ["O", 0.4322, 0.5355, 0.5475], ["O", 0.5872, 0.846, 0.6422], ["O", 0.5609, 0.3013, 0.4211], ["Si", 0.8226, 0.8784, 0.9705], ["Si", 0.4163, 0.078, 0.8347], ["P", 0.7789, 0.7158, 0.3374], ["Si", 0.4107, 0.6745, 0.3323], ["O", 0.9434, 0.5539, 0.2787], ["O", 0.6625, 0.7131, 0.7833], ["O", 0.8943, 0.8984, 0.8708], ["Si", 0.2157, 0.0346, 0.901], ["O", 0.5256, 0.8745, 0.2623], ["O", 0.8827, 0.7837, 0.0363], ["P", 0.778, 0.2926, 0.9694], ["Si", 0.6907, 0.2281, 0.1546], ["P", 0.2624, 0.7846, 0.6004], ["O", 0.1503, 0.492, 0.7854], ["O", 0.7302, 0.7032, 0.5879], ["P", 0.5814, 0.9381, 0.5647], ["O", 0.1156, 0.3946, 0.3844], ["P", 0.8019, 0.6143, 0.5362], ["O", 0.1053, 0.0892, 0.9397], ["P", 0.3723, 0.3525, 0.9086], ["O", 0.204, 0.1597, 0.4162], ["O", 0.4076, 0.2831, 0.0051], ["P", 0.2234, 0.4175, 0.418], ["O", 0.7664, 0.6513, 0.9611], ["O", 0.3345, 0.4694, 0.1316], ["O", 0.4656, 0.1324, 0.7317], ["O", 0.3218, 0.6503, 0.415], ["O", 0.8953, 0.7542, 0.3692], ["O", 0.7385, 0.3146, 0.083], ["P", 0.0465, 0.8865, 0.6092], ["O", 0.3616, 0.7864, 0.8977], ["O", 0.2439, 0.3619, 0.9173], ["O", 0.4214, 0.956, 0.8099], ["O", 0.4676, 0.0043, 0.5921], ["O", 0.6435, 0.457, 0.3501], ["Si", 0.2992, 0.044, 0.1155], ["Si", 0.6715, 0.7278, 0.9081], ["Si", 0.4708, 0.1742, 0.0373], ["O", 0.0606, 0.4321, 0.946], ["O", 0.08, 0.9868, 0.5856], ["O", 0.5377, 0.8977, 0.4611], ["O", 0.0583, 0.2575, 0.0473], ["O", 0.2941, 0.8396, 0.5112], ["O", 0.214, 0.5444, 0.9671], ["Si", 0.3879, 0.4638, 0.246], ["O", 0.6731, 0.0005, 0.57], ["Si", 0.9968, 0.3692, 0.0286], ["P", 0.5963, 0.3635, 0.3203], ["O", 0.3309, 0.9543, 0.1979], ["O", 0.7044, 0.8449, 0.9298], ["O", 0.29, 0.1155, 0.8446], ["O", 0.9819, 0.4264, 0.1354], ["O", 0.9852, 0.8723, 0.7114], ["O", 0.1053, 0.5712, 0.1598], ["Si", 0.4382, 0.7391, 0.9924], ["P", 0.9957, 0.5425, 0.1803], ["O", 0.4103, 0.3146, 0.8112], ["Si", 0.4132, 0.8536, 0.1978], ["O", 0.3864, 0.6392, 0.0366], ["Si", 0.8494, 0.0912, 0.0703], ["O", 0.5908, 0.1079, 0.3811], ["O", 0.3583, 0.7612, 0.2534], ["O", 0.9629, 0.6523, 0.9116], ["O", 0.7044, 0.8079, 0.3813], ["Si", 0.3297, 0.8711, 0.811], ["O", 0.2134, 0.9343, 0.8269], ["O", 0.1847, 0.1064, 0.1324], ["O", 0.7516, 0.6966, 0.2302], ["Si", 0.3335, 0.5323, 0.0241], ["P", 0.8751, 0.9239, 0.7535], ["O", 0.3961, 0.12, 0.1156], ["O", 0.7987, 0.5141, 0.5806], ["P", 0.3278, 0.5858, 0.5162], ["O", 0.2766, 0.6627, 0.5977], ["O", 0.8231, 0.1753, 0.9768], ["O", 0.8807, 0.3542, 0.9664], ["O", 0.7807, 0.1331, 0.1667], ["O", 0.4387, 0.5695, 0.273], ["Si", 0.6959, 0.7738, 0.6846], ["P", 0.1619, 0.4637, 0.8932], ["O", 0.9776, 0.083, 0.0968], ["P", 0.2944, 0.2073, 0.464], ["P", 0.9788, 0.7304, 0.4638], ["P", 0.4513, 0.1193, 0.617], ["O", 0.3264, 0.8095, 0.7029], ["O", 0.5827, 0.1902, 0.0987], ["O", 0.6666, 0.2794, 0.2652], ["O", 0.3062, 0.4331, 0.3333], ["P", 0.5302, 0.189, 0.4324], ["O", 0.9059, 0.6007, 0.0929], ["O", 0.2888, 0.9925, 0.002], ["Si", 0.5734, 0.8221, 0.368], ["O", 0.7929, 0.8453, 0.7132], ["O", 0.14, 0.7983, 0.6318], ["O", 0.5205, 0.7148, 0.3857], ["O", 0.5307, 0.1821, 0.5587], ["O", 0.4444, 0.8227, 0.0827], ["P", 0.8903, 0.6672, 0.9959], ["O", 0.4036, 0.1896, 0.4034], ["O", 0.0884, 0.6971, 0.4412], ["O", 0.8111, 0.9809, 0.0368], ["O", 0.4065, 0.4606, 0.9449], ["O", 0.2339, 0.5093, 0.4959], ["O", 0.3355, 0.1587, 0.5776], ["O", 0.6953, 0.3136, 0.8881], ["Si", 0.0806, 0.136, 0.0547], ["O", 0.2888, 0.3249, 0.4878], ["O", 0.9198, 0.658, 0.5378], ["O", 0.765, 0.6266, 0.4176], ["O", 0.9688, 0.8377, 0.5236], ["O", 0.4868, 0.3725, 0.2518], ["O", 0.5571, 0.7084, 0.9533], ["O", 0.4901, 0.1064, 0.9338]]}, "run_times": ["r²SCAN and HSE06 on the channel's crystal in our DFT code (8 atoms): 55 s on 16 vCPUs (Intel Xeon).", "melt, quench and vibrations of the glass with PET-MAD, 6 runs (117 atoms): 1,514 to 3,008 s each on 4 vCPUs (AMD EPYC, Intel Xeon).", "r²SCAN relaxation of the glass in our DFT code, 6 runs (117 atoms): 183 to 1,057 s each on 16 vCPUs (AMD EPYC).", "levels of the glass in our DFT code, once with HSE06 and twice with dielectric-dependent PBE0, 6 runs (117 atoms): 254 to 480 s each on 16 vCPUs (AMD EPYC).", "melt and quench of the insulator on the channel with PET-MAD, 10 runs (247 atoms): 591 to 1,438 s each on 16 vCPUs (AMD EPYC, Intel Xeon).", "r²SCAN relaxation of the stack in our DFT code, 10 runs (247 atoms): 266 to 717 s each on 16 vCPUs (AMD EPYC, Intel Xeon)."]}